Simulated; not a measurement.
{"formula": "Ba2ScMoO6", "space_group": "I4/mmm", "property": "electric field gradients and quadrupole couplings", "method": {"name": "r²SCAN+U (U = 2.7 eV on Mo)", "program": "dft", "known_error": "In our tests on 74 crystals, none a known magnet or with a U, 83 quadrupole couplings lay typically 10% from the measured ones, but small ones can be far off, and in four salts with nearly degenerate d orbitals Fe's Mössbauer splittings were mostly 1.6 to 3 times too large."}, "notes": ["The gradients are for atoms at rest. Vzz is the tensor's principal value of largest size. A coupling is the size of eQVzz/h, for the isotope's tabulated quadrupole moment Q (Stone, IAEA, INDC(NDS)-0833, 2021). A site's number counts its element's sites in the structure's order.", "The gradients are those of the magnetic state, whose order, uneven filling of the orbitals or slight distortion can give a site a gradient or an asymmetry that the structure's symmetry forbids. Where it makes a site's atoms differ, the largest is given. An NQR line leaves out the hyperfine field of that order, which would split it.", "The remaining notes are on the crystal's structure and ground state.", "The gap in r²SCAN+U may be too narrow, but a U on Mo or W can also open a gap in a crystal that is really a metal.", "r²SCAN+U can choose the wrong magnetic order, or give one to a crystal that really has none.", "A U can give moments to a compound with one d electron that really has none, as it does the metal SrVO₃, and VO₂, whose ions really pair.", "With a U, an order of the d orbitals can distort a crystal far more than it really does."], "caution": "Some of these results are doubtful; see the notes after them.", "structure": {"cell": {"a": 5.835, "c": 8.093}, "sites": [["Ba", "4d", 0, 0.5, 0.25], ["Sc", "2a", 0, 0, 0], ["Mo", "2b", 0, 0, 0.5], ["O", "4e", 0, 0, 0.264], ["O", "8h", 0.2548, 0.2548, 0]], "relaxed_in": "r²SCAN+U (U = 2.7 eV on Mo)", "starting_structure": "a calculated one from the Open Quantum Materials Database"}, "values": {"sites": {"Ba": {"Vzz_1e21_V_per_m2": -3.64, "asymmetry": 0.0, "isotope": "137Ba", "quadrupole_coupling_size_MHz": 20.7, "highest_NQR_line_MHz": 10.4}, "Sc": {"Vzz_1e21_V_per_m2": 2.01, "asymmetry": 0.02, "Vzz_axis": "along c (towards a neighbouring O)", "isotope": "45Sc", "quadrupole_coupling_size_MHz": 10.7, "highest_NQR_line_MHz": 2.29}, "Mo": {"Vzz_1e21_V_per_m2": 5.53, "asymmetry": 0.01, "isotope": "95Mo", "quadrupole_coupling_size_MHz": 2.94, "highest_NQR_line_MHz": 0.882}, "O1": {"Vzz_1e21_V_per_m2": 0.32, "asymmetry": 0.01, "isotope": "17O", "quadrupole_coupling_size_MHz": 0.2, "highest_NQR_line_MHz": 0.06}, "O2": {"Vzz_1e21_V_per_m2": -3.24, "asymmetry": 0.88, "isotope": "17O", "quadrupole_coupling_size_MHz": 2.0, "highest_NQR_line_MHz": 0.54}}}, "ground_state": {"method": "r²SCAN+U", "program": "dft", "energy_above_hull_meV_per_atom": 0, "magnetic_order": "antiferromagnetic"}, "notes_on_the_results": {"notes": ["Where the asymmetry is near 1, Vzz's sign and axis say little.", "The remaining notes are on the crystal's structure and ground state.", "The crystal's relaxation began in space group Fm-3m with 10 atoms in the primitive cell, and didn't keep that symmetry.", "Against the structure on which the magnetic orders were first compared, the lowest one's relaxation strains the crystal by up to 1.4% and shifts atoms by up to 0.05 Å.", "The electrons with a U may settle in several states, and this is the lowest that a search found in this cell."]}, "run_times": {"this_property": ["r²SCAN+U single point with electric field gradients (40 atoms, 128 k-points, spin-polarised): 5.4 min on 16 vCPUs (AMD EPYC)."]}}